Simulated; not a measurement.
{"film": "Mo", "face": "Mo(110)", "precursor": "MoF5", "co_reactants": ["Al(CH3)3"], "about": "A calculated cycle of thermal atomic layer deposition (ALD), in growth on one face of the film itself, so it says nothing of nucleation on another material. Its values are calculated, and use a measurement only where they say so. The precursor and the process may never have been tried, and volatility wasn't calculated. * marks an adsorbed species, (g) a gas and (s) a solid. Formulas show which atoms are joined, and no multiple bonds.", "caveat": "In rev-vdW-DF2's tests of this slab with Cl, CO and an adatom, a finer k-mesh than the energies' moved an energy of adsorption by up to 0.03 eV (1.5%), a wider cell (where the site was the same) by 0.02 eV (0.8%), and more held layers by 0.02 eV (0.9%), where the percentages are of those energies' mean size.", "series": ["Thermal ALD on Mo(110) with Al(CH3)3, in which the metal's precursor changes", "Thermal ALD on Mo(110) from MoF5, in which the co-reactant changes", "Thermal ALD from MoF5 and Al(CH3)3, in which the film or its face changes"], "conditions": "MoF5 at 10 Pa for 2 s, then Al(CH3)3 at 100 Pa for 10 s, each followed by 5 s in vacuum. Single MoF5 units are in equilibrium with larger molecules, which are taken to land as such units with no barrier. Single Al(CH3)3 units are in equilibrium with larger molecules, which are taken to land as such units with no barrier.", "method": {"slab": "The slab was cut from the crystal at rev-vdW-DF2's lattice (a = 3.149 Å), and is 6.7 Å thick, with its lowest 50% of atoms held.", "dft": "Plane-wave PAW DFT in our DFT code. Each adsorbed fragment and each step was calculated alone on a slab about 11 to 14 Å wide. Learned potentials proposed poses and paths, and rev-vdW-DF2 gave the structures and the adsorbates' harmonic vibrations. r²SCAN+rVV10, optB88-vdW and RPBE are single points on those. optB88-vdW is close kin to rev-vdW-DF2, so their agreement shows little. RPBE has no dispersion, and can leave a molecule unbound on those structures, which acts as a false barrier to its landing, so its kinetics means little for bulky precursors.", "network": "The steps were listed by rule: the loss of each ligand, the scissions of small fragments, chosen transfers of H and of ligands, and the ways to volatile products. A step outside that list may be faster. A metal complex or silane that any of our cycles doses is taken only in the pose in which it lands, even where a step makes it on the face. Some have a form that is lower by 0.2 to about 2 eV, so such a step can be far too slow. No step here joins C* to C2*, which can matter. The co-reactant by itself runs on all this cycle's steps, which depend on the precursor's ligands, so its own deposit, and whether growth counts as self-limited, can differ greatly between cycles on one face.", "rates": "Harmonic transition-state theory, on the adsorbates' own modes less a saddle's lowest, with those under 50 cm⁻¹ raised to that, and ideal gases with their full entropy. There's no tunnelling, and equivalent paths count once. Diffusion and a molecule's landing in its adsorbed state are assumed to have no barrier. An atom joins or leaves a solid, with no barrier, as a bare adatom. On a flat face a lone one usually lies well above the solid, so the last ligand may leave more easily at a real step or island. A metal atom can also do so with one of the face's O, as at a kink, and in a further run with one halogen. Either can give etching, which may or may not be real. Where DFT's layers of a compound film's own elements, or of Al or Zn, gather into islands, atoms also pass straight between those and the solids, which can speed etching as well as growth, though a step's values are a lone adatom's. Other atoms first have to leave theirs.", "simulation": "Our own mean-field rate equations, with 15 sites a nm² and nothing fitted to measurements, ran from the clean face for up to 100 cycles. Residues can go on building up for thousands, so even a growth that isn't marked as still changing may later fall, or stop. By-products never return, one with a metal, Si or B but no C or H leaves no faster than its vapour pressure in that functional allows (where it isn't also a reactant, and the calculated solids and 100 Pa of O2 can make it up; RPBE's is often many powers of ten above the others', and can give false etching), and the face keeps its structure. In a cycle, residues stay on top and block the face, and a solid that their chemical potentials favour is only noted. The precursor was also run by itself, on the steps that all its cycles on this face share, and once more with its metal's carbides, nitrides, oxides and phosphides free to grow and one atomic layer of the film within reach. Any carbon of its own can also become graphite, with no barrier, in a third such run, and in no other. In those three its own O, and its N except on a nitride, are crowded as its other fragments are. No other solid has a surface of its own, so the model can miss the growth of an oxide that ends a real window. The cycles ended sooner only where they repeated exactly, or were very slow to integrate. Any others are marked as still changing if their deposit varied by over 5% plus 0.005 atoms a nm² in the last 30, unless they swing. A swing's mean can depend on the time steps. Bare foreign adatoms that are under 1e-20 a site name no solid, unless the face also holds islands of them, or bare carbon chains.", "crowding": "A fragment's binding weakens as in DFT's layers of it, or of one with the same two or more atoms other than H, and steeply beyond the densest, which a small cell can make too sharp for a large ligand. Any other, and NH3, is raised by the layer's spreading pressure times its van der Waals footprint, and if it's volatile by at most its binding. Any attraction in DFT's layers is left out, unless single atoms gather into islands. A gas with a calculated vapour pressure counts as volatile above 1e-4 Pa, a sharp switch that can itself start or stop the growth. Only this cycle's own layers lend their curves, so another cycle on this face may crowd the same fragment differently. A molecule that may lie on top of the layer takes almost no room, so one that evaporates slowly can pile up past a layer. A metal complex's saddle is raised as its reactants are, and any other by the mean of its two sides. There are no hydrogen bonds between unlike species, so NH3 and H2O are hindered too much. In 5678 of our rev-vdW-DF2 calculations of a fragment or a saddle in a layer of another, made after this rule was chosen, the mean rise was 0.52 eV, and 0.80 eV by this rule, whose mean error was 0.50 eV (77% of the rises' mean size). 40% of those layers were of O, CO, Cl or F, and 75% on pure metals. A full layer can jam, since a step's products need their whole size in it, which can give a false lack of growth. Growth can be very sensitive to those sizes: making one residue 7% smaller cut one cycle's a hundredfold, and giving fragments that differ only in H their own sizes, in place of one, moved some onsets by over 200 K, in several functionals alike. The model also assumes that H crowds only H, that bare metal atoms crowd only each other, that a co-reactant's own O, N, halogen, Si, B, Al or Zn species crowd only each other (but for O beside a halide or oxide precursor), and that all the rest crowd each other. In DFT's layers those groups do crowd each other. The assumption stands in for a real layer's defects and for reactions on top of it, so the groups' amounts can add up to more than a real face holds. One further run has a single group."}, "checks_against_measurements": ["This model missed our pass mark against published processes (70% of each outcome right, and temperatures within 50 K, better than guessing their median and 75% in order). So did an earlier version, whose cases guided its changes. It ran at its own doses, on flat faces, and is fitted to no case, but wasn't built blind to any. Growth counted, self-limited or not, at any temperature that the paper tried, unless one foreign solid stayed favoured. The figures are rev-vdW-DF2's. Its new cases are too few for a pass. Of 6 processes that grew the metal, it grew it in 3, but all of those are just old cases with one more dose. In 6 that grew an oxide or a nitride, it grew no metal, but nothing else either. For 7 precursors, its temperatures of decomposition were a mean 219 K from the published ones (42% of the absolute temperature; +162 K with its sign), or 120 K (23%; +40 K) if their carbon can become graphite, against 85 K for guessing their median. Many of the published ones are only upper bounds, and one is disputed. On the old cases, which are no test of the changes, it grew the metal in 19 of the 24 that did (RPBE in 4, and rev-vdW-DF2 in 2 if every adsorbate crowds every other), and wrongly in 3 of the 11 that didn't. It was off by 78 K (16%; +58 K) in 18 lowest reported temperatures of growth, against 47 K for guessing, and by 267 K (50%; +255 K) in 8 of decomposition, or 126 K (24%; +37 K) with graphite, against 86 K. Temperatures outside 50 to 650 °C count as those ends, and without graphite 9 of the 15 precursors didn't decompose below 650 °C. Most of the processes that grew the metal burn the ligands of Ru, Rh or Ir, and none confirms the model's growth from a chloride, or of a silicide or an aluminide.", "Against the tabulated enthalpies of 26 whole reactions of 12 precursors (halides, carbonyls and RuO₄), for each molecule of precursor, the mean absolute error was 1.57 eV (47% of the mean size) in rev-vdW-DF2, 1.59 (47%) in r²SCAN+rVV10, 1.94 (57%) in optB88-vdW and 1.76 (52%) in RPBE. Every one was too far uphill in every method, so the methods' spread doesn't show this error. VASP repeated three of them in all but RPBE, and was a further 0.05 to 0.36 eV uphill (2% to 13% of the error). In rev-vdW-DF2, 93 differences between them of over 0.3 eV (5.1 on average) were 15% off, and 95% had the right sign. So rev-vdW-DF2 missed our pass mark (0.5 eV and 15%). For 3 that burn two precursors' ligands, the mean absolute error was 5.53 eV (8.9% of the mean size) in rev-vdW-DF2, 4.46 (7.1%) in r²SCAN+rVV10, 5.67 (9.1%) in optB88-vdW and 4.88 (7.8%) in RPBE. So rev-vdW-DF2 missed our pass mark (the same).", "Against 15 barriers of small molecules on Ru, Rh, Ir and NiAl, derived from measurements (three are those of functionals that match molecular beams, one of them RPBE), the mean absolute error was 0.41 eV (46% of the mean size) in rev-vdW-DF2, 0.50 (55%) in r²SCAN+rVV10, 0.35 (39%) in optB88-vdW and 0.16 (18%) in RPBE. On average rev-vdW-DF2 put the 7 from the gas 0.56 eV (77%) too low, the 5 splittings on the surface 0.29 eV (31%) too low and the 3 recombinations 0.28 eV (22%) too high. In rev-vdW-DF2, 29 differences between them of over 0.2 eV (0.87 on average) were 58% off, and 86% had the right sign. So rev-vdW-DF2 missed our pass mark (0.2 eV and 25%, with differences under 50% off and 85% right in sign). RPBE met it. Trends between faces are barely tested. No measured case had a halogen, a precursor or a large ligand, or was on Mo or a silicide.", "Against 9 binding energies of H, O and small molecules on Ru, Rh and Ir, derived from measurements, the mean absolute error was 0.33 eV (29% of the mean size) in rev-vdW-DF2, 0.49 (43%) in r²SCAN+rVV10, 0.33 (29%) in optB88-vdW and 0.29 (25%) in RPBE. In rev-vdW-DF2, all of them were too strong. RPBE's error is mostly that of NH₃ and two alkanes, which it binds too weakly or not at all. In rev-vdW-DF2, 7 differences between them of over 0.2 eV (0.61 on average) were 25% off, and 100% had the right sign. So rev-vdW-DF2 missed our pass mark (0.2 eV and 25%, with differences under 50% off and 85% right in sign). Trends between faces are barely tested. No measured case had a halogen, a precursor or a large ligand, or was on Mo or a compound."], "this_network": {"fragments": 40, "steps": {"with a saddle": 45, "with no saddle on their lowest proposed path": 6, "with an estimated top": 8, "dropped, since a fragment of theirs falls apart by itself": 2}, "layers": 10}, "how_steps_are_given": "Each functional's list is the reaction energy and the barrier (electronic, in eV), and log10 of the rate constant per second at 200, 300 and 400 °C. All are for the bare face, and count from reactants that lie apart, so crowding changes them. A rate is the constant times each reactant's coverage, and a landing's is for one site at its dose's pressure. The bonds and the prefactor are rev-vdW-DF2's, and the prefactor goes with the electronic barrier at 300 °C. The lists of fastest steps rank only scissions, chosen transfers and desorption, and not additions or most other reverse steps, which may be faster.", "cycle": {"simulation": "rev-vdW-DF2's at 400 °C", "outcome": "no growth of Mo, with solid C favoured", "route": "A closed route for one unit of film, which doesn't run at any useful rate. It's pieced together from the commonest steps in any of that simulation's cycles, with a preference for taking up a co-reactant and for ordinary by-products.", "net": {"reaction": "MoF5(g) + 5 Al(CH3)3(g) → Mo(s) + 5 Al(CH3)2F(g) + 5/4 C2H4(g) + 5/2 CH4(g)", "electronic energy, and free energy at 200, 300 and 400 °C with each gas at 1 bar, in eV": {"rev-vdW-DF2": [-6.96, -8.27, -8.55, -8.83], "r²SCAN+rVV10": [-6.74, -8.05, -8.33, -8.6], "optB88-vdW": [-6.86, -8.17, -8.45, -8.73], "RPBE": [-6.63, -7.94, -8.22, -8.5]}, "agreement": "The functionals agree on the sign at 300 °C, where they differ by up to 0.33 eV, or 4% of its mean size.", "by_other_methods": {"about": "Enthalpy at 298 K, partly from measurement. The gases and the solid's free atoms are in each method, in Gaussians, with rev-vdW-DF2's vibrations. The atoms condense by their elements' measured enthalpies of sublimation (CRC Handbook, 2000), and a compound forms from its elements in rev-vdW-DF2. It has no spin–orbit coupling, whose lowering of a heavy atom would put deposition further downhill. No rate or simulation uses it. Against the tabulated enthalpies of 12 reductions of gaseous halides and oxides by H₂, the mean absolute error was 0.46 eV (20% of the mean size) in ωB97M-V, 0.55 (23%) in ωB97M(2) and 0.35 (15%) in CCSD(T). So ωB97M-V missed our pass mark (0.5 eV and 15%). On the 26 reactions by which the slabs' methods were checked, the mean absolute error was 0.72 eV (21% of the mean size) in ωB97M-V, 0.85 (25%) in ωB97M(2) and 0.32 (9.4%) in CCSD(T). On the 3 that burn ligands, the mean absolute error was 1.68 eV (2.7% of the mean size) in ωB97M-V, 1.68 (2.7%) in ωB97M(2) and 0.32 (2.1%) in CCSD(T) (on the 1 that gave a value). No scored case had Rh or Ir.", "enthalpy_at_25_°C_eV": {"CCSD(T)": -8.73, "ωB97M-V": -8.02, "ωB97M(2)": -7.86}}}, "doses": [{"dose": "MoF5", "sum": "MoF5(g) → Mo(s) + 5 F*", "steps": [{"step": "MoF5(g) → MoF5*", "rev-vdW-DF2": [-4.0, 0.0, 3.8, 3.7, 3.7], "r²SCAN+rVV10": [-4.52, 0.0, 3.6, 3.7, 3.7], "optB88-vdW": [-4.08, 0.0, 3.8, 3.7, 3.7], "RPBE": [-2.62, 0.0, 3.8, 3.7, 3.7]}, {"step": "MoF5* → MoF4* + F*, with no saddle by assumption", "note": "Many starts of MoF5* fell apart as they relaxed on the learned potential PET-MAD, so the simulation lets it split and rejoin with no saddle, beside any path that has one. DFT didn't test that.", "reaction_energy_eV": {"rev-vdW-DF2": -0.63, "r²SCAN+rVV10": -0.6, "optB88-vdW": -0.64, "RPBE": -0.44}}, {"step": "MoF4* → MoF3* + F*", "rev-vdW-DF2": [-0.1, 0.51, 7.5, 8.5, 9.1], "r²SCAN+rVV10": [-0.07, 0.53, 7.3, 8.3, 9.0], "optB88-vdW": [-0.1, 0.49, 7.7, 8.6, 9.3], "RPBE": [-0.23, 0.56, 7.0, 8.0, 8.7], "bonds_at_the_saddle": "Mo–F 2.97 Å", "log10_prefactor": 12.9}, {"step": "MoF3* → MoF2* + F*", "rev-vdW-DF2": [-0.44, 9.0, 9.7, 10.1], "r²SCAN+rVV10": [-0.51, 0.34, 9.2, 9.8, 10.2], "optB88-vdW": [-0.47, 0.33, 9.2, 9.8, 10.3], "RPBE": [-0.25, 0.53, 7.1, 8.1, 8.8], "bonds_at_the_saddle": "Mo–F 2.26 Å", "log10_prefactor": 12.8}, {"step": "MoF2* → MoF* + F*", "rev-vdW-DF2": [0.3, 0.93, 4.0, 5.7, 6.9], "r²SCAN+rVV10": [0.25, 0.94, 3.9, 5.6, 6.8], "optB88-vdW": [0.3, 0.93, 4.0, 5.7, 7.0], "RPBE": [0.15, 0.79, 5.5, 6.9, 8.0], "bonds_at_the_saddle": "Mo–F 2.29 Å", "log10_prefactor": 13.9}, {"step": "MoF* → Mo* + F*", "rev-vdW-DF2": [0.16, 0.58, 6.5, 7.6, 8.3], "r²SCAN+rVV10": [0.12, 0.62, 6.1, 7.2, 8.0], "optB88-vdW": [0.13, 0.55, 6.8, 7.8, 8.5], "RPBE": [0.41, 0.72, 5.0, 6.3, 7.3], "bonds_at_the_saddle": "Mo–F 2.80 Å", "log10_prefactor": 12.7}, {"step": "Mo* → Mo(s)", "reaction_energy_eV": {"rev-vdW-DF2": -1.12, "r²SCAN+rVV10": -1.18, "optB88-vdW": -1.03, "RPBE": -0.99}}]}, {"dose": "Al(CH3)3", "sum": "5 Al(CH3)3(g) + 5 F* → 5 Al(CH3)2F(g) + 5/4 C2H4(g) + 5/2 CH4(g)", "steps": [{"step": "Al(CH3)3(g) → Al(CH3)3*", "times": "5", "rev-vdW-DF2": [-1.86, 0.0, 5.0, 4.9, 4.9], "r²SCAN+rVV10": [-2.17, 0.0, 5.0, 4.9, 4.9], "optB88-vdW": [-1.77, 0.0, 5.0, 4.9, 4.9], "RPBE": [-0.57, 0.0, 4.7, 3.7, 3.1]}, {"step": "Al(CH3)3* + F* → Al(CH3)3F*", "times": "5", "note": "Its top isn't a converged saddle, but is held where a learned potential's was.", "rev-vdW-DF2": [0.17, 0.17, 11.4, 11.8, 12.1], "r²SCAN+rVV10": [0.23, 0.23, 10.7, 11.3, 11.7], "optB88-vdW": [0.1, 0.1, 12.0, 12.3, 12.6], "RPBE": [-0.03, 0.01, 13.0, 13.1, 13.1], "log10_prefactor": 13.3}, {"step": "Al(CH3)3F* → Al(CH3)2F* + CH3*", "times": "5", "note": "Its lowest proposed path had no saddle. Any further barrier is the height of a pose on that path over the lowest one. In DFT further bonds parted beyond its top.", "rev-vdW-DF2": [-1.09, 0.0, 13.0, 13.1, 13.1], "r²SCAN+rVV10": [-1.12, 0.0, 13.0, 13.1, 13.1], "optB88-vdW": [-1.02, 0.0, 13.0, 13.1, 13.1], "RPBE": [-1.03, 0.0, 13.0, 13.1, 13.1], "log10_prefactor": 13.1}, {"step": "Al(CH3)2F* → Al(CH3)2F(g)", "times": "5", "rev-vdW-DF2": [1.75, 1.75, -0.2, 2.9, 5.1], "r²SCAN+rVV10": [2.06, 2.06, -3.5, 0.2, 2.8], "optB88-vdW": [1.75, 1.75, -0.3, 2.9, 5.0], "RPBE": [0.82, 0.82, 9.7, 11.1, 12.0], "log10_prefactor": 18.3}, {"step": "CH3* → CH2* + H*", "times": "5/2", "rev-vdW-DF2": [-0.24, 0.65, 7.5, 8.5, 9.2], "r²SCAN+rVV10": [-0.32, 0.68, 7.2, 8.2, 9.0], "optB88-vdW": [-0.21, 0.69, 7.1, 8.2, 8.9], "RPBE": [-0.2, 0.69, 7.2, 8.2, 9.0], "bonds_at_the_saddle": "C–H 1.59 Å", "log10_prefactor": 14.3}, {"step": "2 CH2* → C2H4*", "times": "5/4", "rev-vdW-DF2": [0.08, 0.96, 0.5, 2.4, 3.7], "r²SCAN+rVV10": [0.2, 1.12, -1.2, 1.0, 2.5], "optB88-vdW": [0.05, 0.94, 0.7, 2.6, 3.8], "RPBE": [0.06, 0.99, 0.2, 2.1, 3.5], "bonds_at_the_saddle": "C–C 2.14 Å", "log10_prefactor": 10.8}, {"step": "C2H4* → C2H4(g)", "times": "5/4", "rev-vdW-DF2": [1.79, 1.79, -2.3, 1.1, 3.4], "r²SCAN+rVV10": [2.04, 2.04, -4.9, -1.0, 1.6], "optB88-vdW": [1.66, 1.66, -0.9, 2.2, 4.4], "RPBE": [0.95, 0.95, 6.7, 8.5, 9.7], "log10_prefactor": 16.9}, {"step": "CH3* + H* → CH4*", "times": "5/2", "rev-vdW-DF2": [0.81, 1.49, -2.4, 0.4, 2.4], "r²SCAN+rVV10": [0.96, 1.61, -3.6, -0.6, 1.6], "optB88-vdW": [0.68, 1.48, -2.3, 0.5, 2.5], "RPBE": [0.33, 1.39, -1.3, 1.3, 3.2], "bonds_at_the_saddle": "C–H 1.37 Å", "log10_prefactor": 13.6}, {"step": "CH4* → CH4(g)", "times": "5/2", "rev-vdW-DF2": [0.12, 0.12, 11.2, 11.2, 11.2], "r²SCAN+rVV10": [0.16, 0.16, 10.8, 10.9, 10.9], "optB88-vdW": [0.16, 0.16, 10.8, 10.9, 11.0], "RPBE": [-0.08, 0.0, 13.0, 13.0, 12.7], "log10_prefactor": 12.3}]}]}, "competing_reactions": {"fastest_steps_of_each_reactant_and_ligand": {"MoF5*": [{"step": "MoF5* + Al(CH3)2* → Al(CH3)2F* + MoF4*", "note": "Its top isn't a converged saddle, but is held where a learned potential's was.", "rev-vdW-DF2": [-1.03, 0.0, 12.4, 12.4, 12.4], "r²SCAN+rVV10": [-0.98, 0.0, 12.6, 12.5, 12.5], "optB88-vdW": [-1.07, 0.0, 12.9, 12.8, 12.7], "RPBE": [-0.86, 0.23, 9.8, 10.3, 10.6], "log10_prefactor": 12.4}, {"step": "MoF5* → MoF4* + F*", "rev-vdW-DF2": [-0.63, 0.09, 11.3, 11.4, 11.6], "r²SCAN+rVV10": [-0.6, 0.08, 11.4, 11.6, 11.7], "optB88-vdW": [-0.64, 0.09, 11.3, 11.5, 11.6], "RPBE": [-0.44, 0.13, 10.9, 11.1, 11.3], "bonds_at_the_saddle": "Mo–F 2.15 Å", "log10_prefactor": 12.3}, {"step": "MoF5* + Al* → MoF4* + AlF*", "note": "Its top isn't a converged saddle, but is held where a learned potential's was.", "rev-vdW-DF2": [-1.3, 9.0, 9.6, 10.1], "r²SCAN+rVV10": [-1.22, 0.53, 7.1, 8.0, 8.7], "optB88-vdW": [-1.3, 0.33, 9.1, 9.7, 10.2], "RPBE": [-1.39, 0.53, 7.1, 8.0, 8.7], "log10_prefactor": 12.7}, {"step": "MoF5* → MoF5(g)", "rev-vdW-DF2": [4.0, 4.0, -23.3, -16.0, -11.0], "r²SCAN+rVV10": [4.52, 4.52, -28.8, -20.6, -14.8], "optB88-vdW": [4.08, 4.08, -24.1, -16.7, -11.6], "RPBE": [2.62, 2.62, -8.6, -3.9, -0.6], "log10_prefactor": 19.2}], "Al(CH3)3*": [{"step": "Al(CH3)3* → Al(CH3)2* + CH3*", "note": "Its lowest proposed path had no saddle. Any further barrier is the height of a pose on that path over the lowest one.", "rev-vdW-DF2": [-0.53, 0.0, 13.0, 13.1, 13.1], "r²SCAN+rVV10": [-0.52, 0.0, 13.0, 13.1, 13.1], "optB88-vdW": [-0.49, 0.0, 13.0, 13.1, 13.1], "RPBE": [-0.64, 0.0, 13.0, 13.1, 13.1], "log10_prefactor": 13.1}, {"step": "MoF5* + Al(CH3)3* → Al(CH3)3F* + MoF4*", "note": "Its top isn't a converged saddle, but is held where a learned potential's was. In DFT further bonds parted beyond its top.", "rev-vdW-DF2": [-0.47, 6.1, 7.5, 8.5], "r²SCAN+rVV10": [-0.37, 0.91, 4.3, 6.1, 7.3], "optB88-vdW": [-0.54, 0.72, 6.4, 7.8, 8.7], "RPBE": [-0.47, 0.95, 3.9, 5.7, 7.0], "log10_prefactor": 14.1}, {"step": "Al(CH3)3* → Al(CH3)3(g)", "rev-vdW-DF2": [1.86, 1.86, -0.5, 2.9, 5.3], "r²SCAN+rVV10": [2.17, 2.17, -3.8, 0.2, 3.0], "optB88-vdW": [1.77, 1.77, 0.4, 3.7, 6.0], "RPBE": [0.57, 0.57, 13.0, 13.1, 13.1], "log10_prefactor": 19.3}], "CH3*": [{"step": "CH3* → CH2* + H*", "values": "as above"}, {"step": "CH3* → CH3(g)", "rev-vdW-DF2": [2.68, 2.68, -11.1, -6.3, -2.9], "r²SCAN+rVV10": [2.65, 2.65, -10.8, -6.0, -2.7], "optB88-vdW": [2.58, 2.58, -10.0, -5.3, -2.1], "RPBE": [2.04, 2.04, -4.3, -0.7, 1.9], "log10_prefactor": 17.3}]}, "the_precursor_alone": {"about": "One dose and purge of the precursor on the clean face at 400 °C, in rev-vdW-DF2's simulation.", "gases_given_off_less_taken_up_per_nm2": {"MoF5(g)": -5.7, "MoF4(g)": 1.6, "MoF6(g)": 1.3}, "left_on_each_nm2": {"F*": 14}, "doubt": "For its gases to leave at 400 °C, the model's crowding has to weaken their binding: MoF4's by at least 1.6 eV. On a real face they may stay, or react in another way.", "one_of_its_routes": "MoF5(g) → 1/2 MoF6(g) + 1/2 MoF4(g)", "steps": [{"step": "MoF5(g) → MoF5*", "values": "as above"}, {"step": "MoF5* → MoF4* + F*, with no saddle by assumption", "times": "1/2", "values": "as above"}, {"step": "MoF5* + F* → MoF6*", "times": "1/2", "rev-vdW-DF2": [1.88, -13.0, -8.2, -4.9], "r²SCAN+rVV10": [1.93, 2.48, -12.4, -7.8, -4.5], "optB88-vdW": [1.82, 2.42, -11.8, -7.3, -4.1], "RPBE": [1.62, 1.92, -6.4, -2.8, -0.3], "bonds_at_the_saddle": "Mo–F 3.35 Å", "log10_prefactor": 14.0}, {"step": "MoF6* → MoF6(g)", "times": "1/2", "rev-vdW-DF2": [2.59, 2.59, -11.7, -7.1, -3.8], "r²SCAN+rVV10": [3.37, 3.37, -20.0, -13.9, -9.7], "optB88-vdW": [2.81, 2.81, -14.0, -8.9, -5.4], "RPBE": [1.46, 1.46, 0.3, 2.9, 4.6], "log10_prefactor": 15.7}, {"step": "MoF4* → MoF4(g)", "times": "1/2", "rev-vdW-DF2": [4.34, 4.34, -26.1, -18.2, -12.7], "r²SCAN+rVV10": [4.5, 4.5, -27.8, -19.6, -13.9], "optB88-vdW": [4.35, 4.35, -26.2, -18.3, -12.8], "RPBE": [2.77, 2.77, -9.4, -4.5, -1.0], "log10_prefactor": 19.9}]}, "by_thermodynamics": {"about": "Each reactant's most favourable overall reaction by itself or with the film, whatever its rate, among the calculated solids and this network's gases, by rev-vdW-DF2's free energy at 300 °C.", "MoF5": {"reaction": "MoF5(g) → 1/6 Mo(s) + 5/6 MoF6(g)", "electronic energy, and free energy at 200, 300 and 400 °C with each gas at 1 bar, in eV": {"rev-vdW-DF2": [-0.58, -0.21, -0.13, -0.06], "r²SCAN+rVV10": [-0.43, -0.06, 0.01, 0.08], "optB88-vdW": [-0.53, -0.16, -0.09, -0.02], "RPBE": [-0.28, 0.09, 0.17, 0.24]}, "agreement": "The functionals disagree on the sign at 300 °C, where they differ by up to 0.30 eV."}, "Al(CH3)3": {"reaction": "9 Mo(s) + Al(CH3)3(g) → Mo3Al(s) + 3 Mo2C(s) + 9/2 H2(g)", "electronic energy, and free energy at 200, 300 and 400 °C with each gas at 1 bar, in eV": {"rev-vdW-DF2": [-1.52, -3.78, -4.08, -4.39], "r²SCAN+rVV10": [-1.05, -3.31, -3.6, -3.91], "optB88-vdW": [-1.21, -3.47, -3.77, -4.08], "RPBE": [-0.38, -2.64, -2.94, -3.25]}, "agreement": "The functionals agree on the sign at 300 °C, where they differ by up to 1.14 eV, or 32% of its mean size."}}, "decomposition_in_the_gas": {"method": "Single points in Gaussian bases in our DFT code, on PBE0-D3(BJ) structures, for the single steps that a search with the learned potential OrbMol-v2 found likeliest. Saddles have transition-state theory's rates, and bonds that break without one a ceiling, from rejoining at every collision. The rates are for 10 Pa of the vapour in 100 Pa of N2, and are forward ones alone, so less is lost where the products rejoin. Surfaces, chains and routes of several steps aren't counted, and can be far faster. Against 5 measured rates of silanes' and aluminium alkyls' eliminations at high pressure, the rates were off by a mean factor of 18.1 in ωB97M-V, 19.8 in PBE0-D3(BJ) and 86.0 in r²SCAN-D4. As free-energy barriers, in ωB97M-V, 8 differences between them of over 0.2 eV (0.68 on average) were 29% off, and 100% had the right sign. So ωB97M-V missed our pass mark (tenfold, with differences under 50% off and 85% right in sign). No transition metal's rate was checked, nor the slowing at low pressure. These rates aren't in the simulation.", "MoF5": {"fastest_at_400_°C": "MoF5 → MoF4 + F", "log10 of a ceiling on the calculated channels' forward rate per second at 200, 300 and 400 °C": {"ωB97M-V": [-25.5, -18.1, -12.9], "PBE0-D3(BJ)": [-25.1, -17.8, -12.7], "r²SCAN-D4": [-29.7, -21.5, -15.8], "ωB97M(2)": [-26.7, -18.9, -13.6], "CCSD(T)": [-25.3, -17.9, -12.8]}, "notes_on_the_results": {"doubts": ["The splitting of Mo2F10 or Mo3F15 isn't counted as decomposition. In ωB97M-V, 0.483% of the formula units in 10 Pa are single MoF5 at 100 °C, and 100% at 400 °C. The total lacks their reactions with each other, and the oligomers' own channels."]}}, "Al(CH3)3": {"fastest_at_400_°C": "Al(CH3)3 → Al(CH3)2 + CH3", "log10 of a ceiling on the calculated channels' forward rate per second at 200, 300 and 400 °C": {"ωB97M-V": [-21.6, -14.8, -9.9], "PBE0-D3(BJ)": [-18.9, -12.6, -8.1], "r²SCAN-D4": [-17.6, -11.4, -7.1], "ωB97M(2)": [-21.1, -14.3, -9.6], "CCSD(T)": [-20.3, -13.7, -9.0]}}}}, "simulated_growth": {"about": "Simulated every 25 °C. Growth is the metal's atoms a nm² in the last cycle, and counts from 0.15. It's unlimited, as in chemical vapour deposition, if it's over 30 or if a dose of the precursor by itself still deposits over a quarter as much after 200 to 1,900 s of it, on the shared steps, which lack any traps or routes that this cycle's add. That deposit may then still be changing, by tenfold or more. What one reactant deposits otherwise is named at about that share, and etching is a net loss of the metal. Such rates assume an endless supply of gas. Self-limited growth needn't be saturated, since the cycle may clear the residues that stop a reactant by itself. A window is where growth is self-limited, the metal's share of the deposit is within 9 at.% of the film's, the precursor doesn't go on depositing with its residues, and no foreign solid is named. One is named only if it's favoured at the end of every dose (in unlimited growth, of the precursor's), among the elements and the incomplete set of compounds, nearly all binary, that were calculated. The face also has to hold over one atom a nm² of each of its foreign elements, even if only in whole ligands, so a solid may be favoured within a window too. Of several, the one that gains most for each of its atoms is named, though another may be more stable. All four functionals put every checked deposition from a halide, a carbonyl or RuO4 too far uphill, by about half of its enthalpy's mean size, so a lack of growth, or etching, may be false even where they agree.", "doubt": "MoF4 leaves as fast as its vapour pressure in the model allows at 100 °C in rev-vdW-DF2; 175 to 225 °C in r²SCAN+rVV10; 150 to 175 °C in optB88-vdW. That rate is an upper bound, and the pressure can be several powers of ten off, so any etching, onset or end of growth there is unsure.", "rev-vdW-DF2": {"outcomes": {"50 to 650 °C": "no growth of Mo, with solid C favoured"}, "°C": [100, 150, 200, 250, 300, 350, 400], "Mo in a cycle": [0, 0, 0, 0, 0, 0, 0], "Mo from the precursor alone": [0, 0, 0, 0, 0, 0, 0], "at_400_°C_where_the_cycles_give_no_growth": {"left_on_each_nm2": {"Al(CH3)*": 8.9, "C2*": 6.7, "C*": 0.97, "Al*": 0.22}}}, "r²SCAN+rVV10": {"outcomes": {"50 to 650 °C": "no growth of Mo, with solid C favoured"}, "°C": [100, 150, 200, 250, 300, 350, 400], "Mo in a cycle": [0, 0, 0, 0, 0, 0, 0], "Mo from the precursor alone": [0.011, 0.073, 0.73, 0, 0, 0, 0], "at_400_°C_where_the_cycles_give_no_growth": {"left_on_each_nm2": {"Al(CH3)*": 8.7, "C2*": 7.0, "Al*": 0.94, "C*": 0.43}}}, "optB88-vdW": {"outcomes": {"50 to 650 °C": "no growth of Mo, with solid C favoured"}, "°C": [100, 150, 200, 250, 300, 350, 400], "Mo in a cycle": [0, 0, 0, 0, 0, 0, 0], "Mo from the precursor alone": [0.021, 0.23, 0, 0, 0, 0, 0], "at_400_°C_where_the_cycles_give_no_growth": {"left_on_each_nm2": {"Al(CH3)*": 8.9, "C2*": 6.7, "C*": 1.0, "Al*": 0.33}}}, "RPBE": {"outcomes": {"50 to 650 °C": "no growth of Mo, with solid C favoured"}, "°C": [100, 150, 200, 250, 300, 350, 400], "Mo in a cycle": [0, 0, 0, 0, 0, 0, 0], "Mo from the precursor alone": [0, 0, 0, 0, 0, 0, -0.5], "at_400_°C_where_the_cycles_give_no_growth": {"left_on_each_nm2": {"C2*": 6.9, "Al*": 3.8, "Al(CH3)*": 2.6, "C*": 0.56}}}, "rev-vdW-DF2, if every adsorbate crowds every other": {"50 to 550 °C": "no growth of Mo", "575 to 650 °C": "no growth of Mo, with solid C favoured"}, "rev-vdW-DF2, if a metal atom can join or leave the film with one halogen, as at a kink": {"50 to 650 °C": "no growth of Mo, with solid C favoured"}}, "one_simulated_cycle": {"about": "Cycle 100 of rev-vdW-DF2's simulation at 400 °C, on each nm². Only the largest amounts are given.", "doses": [{"dose": "MoF5", "gases_given_off_less_taken_up": {}, "left_after_its_purge": {"Al(CH3)*": 8.9, "C2*": 6.7, "C*": 0.97, "Al*": 0.22}}, {"dose": "Al(CH3)3", "gases_given_off_less_taken_up": {}, "left_after_its_purge": {"Al(CH3)*": 8.9, "C2*": 6.7, "C*": 0.97, "Al*": 0.22}}]}, "simulated_window_up_to_400_°C": {"rev-vdW-DF2": "none", "r²SCAN+rVV10": "none", "optB88-vdW": "none", "RPBE": "none", "agreement": "No functional has one.", "rev-vdW-DF2, if every adsorbate crowds every other": "none", "rev-vdW-DF2, if a metal atom can join or leave the film with one halogen, as at a kink": "none"}}